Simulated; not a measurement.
{"formula": "Cs3InSe3", "space_group": "C2/m", "property": "electric field gradients and quadrupole couplings", "method": {"name": "r²SCAN+rVV10", "program": "dft", "known_error": "In our tests on 74 crystals, 83 quadrupole couplings of various elements lay typically 10% from the measured ones, and within 25% four times in five, though small ones can be far off."}, "notes": ["The gradients are for atoms at rest. Vzz is the tensor's principal value of largest size. A coupling is the size of eQVzz/h, for the isotope's tabulated quadrupole moment Q (Stone, IAEA, INDC(NDS)-0833, 2021). A site's number counts its element's sites in the structure's order.", "Spin–orbit coupling is left out, which can move the gradients at and beside In. In our tests it moved some heavy elements' by next to nothing, and Bi's in Bi₂Se₃ by over half.", "The remaining notes are on the crystal's structure and ground state.", "The gap in r²SCAN+rVV10 is typically 20 to 30% too narrow, by our tests."], "values": {"sites": {"Cs1": {"Vzz_1e21_V_per_m2": -3.66, "asymmetry": 0.44, "isotope": "133Cs", "quadrupole_coupling_size_MHz": 0.304, "highest_NQR_line_MHz": 0.064}, "Cs2": {"Vzz_1e21_V_per_m2": 6.51, "asymmetry": 0.68, "isotope": "133Cs", "quadrupole_coupling_size_MHz": 0.54, "highest_NQR_line_MHz": 0.11}, "Cs3": {"Vzz_1e21_V_per_m2": -4.21, "asymmetry": 0.44, "isotope": "133Cs", "quadrupole_coupling_size_MHz": 0.349, "highest_NQR_line_MHz": 0.073}, "In": {"Vzz_1e21_V_per_m2": 9.99, "asymmetry": 0.56, "Vzz_axis": "at 90° to its shortest bond (to Se)", "isotope": "115In", "quadrupole_coupling_size_MHz": 187, "highest_NQR_line_MHz": 30.3}, "Se1": {"Vzz_1e21_V_per_m2": -18.4, "asymmetry": 0.67}, "Se2": {"Vzz_1e21_V_per_m2": 24.3, "asymmetry": 0.15}}}, "structure": {"cell": {"a": 9.621, "b": 14.091, "c": 8.624, "beta": 103.2}, "sites": [["Cs", "4g", 0, 0.1714, 0], ["Cs", "4h", 0, 0.2542, 0.5], ["Cs", "4i", 0.3883, 0, 0.1482], ["In", "4i", 0.1686, 0, 0.6541], ["Se", "4i", 0.107, 0, 0.338], ["Se", "8j", 0.2057, 0.3508, 0.2173]], "relaxed_in": "r²SCAN+rVV10", "starting_structure": "a calculated one, made by putting other elements into a structure from the Materials Project or the Crystallography Open Database and relaxing it with the learned potential PET-OMat"}, "ground_state": {"method": "r²SCAN+rVV10", "program": "dft", "energy_above_hull_meV_per_atom": 0, "magnetic_order": "none"}, "notes_on_the_results": {"notes": ["By Löwdin's projections, In's p orbital along the axis of Vzz holds 0.52 electrons, and the two across it 0.56 each on average. These counts move charge from anions to cations, so they compare only between sites with like neighbours, and to about 0.03 electron. In our tests an imbalance of under 0.2 electron followed the gradient poorly."]}, "run_times": {"this_property": ["r²SCAN+rVV10 single point with electric field gradients (14 atoms, 84 k-points): 19 s on 16 vCPUs (Intel Xeon).", "r²SCAN+rVV10 single point (14 atoms, 84 k-points): 27 s on 16 vCPUs (Intel Xeon).", "Together these used 12 vCPU-minutes."]}}